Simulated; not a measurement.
{"what": "the O 1s, Hf 4f and Si 2p XPS lines at a defect", "defect": "interstitial H", "place": "2.8 Å into the amorphous SiO₂ from interface 3, the second interface of SiO₂ with Hf₀.₅Zr₀.₅O₂", "stack": "Hf₀.₅Zr₀.₅O₂/SiO₂ on Si(001)", "series": ["XPS lines: interstitial H in a stack of Hf₀.₅Zr₀.₅O₂/SiO₂ on Si(001), by its depth at interface 3, the second interface of SiO₂ with Hf₀.₅Zr₀.₅O₂"], "model": "The clean cell has 289 atoms and is 10.9 × 10.9 Å in the plane. It repeats 16 Å of Si, 6 Å of amorphous SiO₂, 10 Å of amorphous Hf₀.₅Zr₀.₅O₂ and 6 Å of amorphous SiO₂, with no vacuum. The cell is a periodic stack of 16 Å of Si(001), at its own r²SCAN lattice in the plane, and 10 Å of amorphous Hf₀.₅Zr₀.₅O₂, of about 7.5 g/cm³, with 6 Å of amorphous SiO₂ between them on each side. The channel's two faces have 24 Si–O and 4 Si–H bonds, and 2 Si–Si between their own atoms. The film has just enough oxygen to close every shell. The learned potentials NEP89 and PET-MAD melted the film and cooled it over about 160 ps, with restraints that kept the faces' chosen bonds, the layers and a small dipole, and kept it from crystallising. It was chosen from several such quenches for a clean gap and a weak field in the channel, in r²SCAN, as HfO₂/SiO₂ on Si(001), whose elements were then changed. r²SCAN made and undid 12 defects in it, to let it settle, and relaxed its atoms and its period. A real interface has many local structures, and this is only one model.", "method": "XPS binding energies by ΔSCF in VASP 6.6.1, with plane waves to 420 eV and PAW potentials, in the screened hybrid HSE06, the meta-GGA r²SCAN and the GGA PBEsol, each self-consistent. A binding energy is the total energy with one core electron taken from one atom, less the ground state's, with the atoms held. The valence electrons relax about the hole. The hole is spherical and has no spin, and the other core electrons are frozen, so there are no multiplets, spin–orbit splittings, satellites or widths. The structures were relaxed beforehand in our DFT code's HSE06. The runs have the one k-point (¼, ¼, ¼). The electron leaves the cell, and the hole's periodic images are removed by this study's own solution of Komsa and Pasquarello's model, with the layers' calculated optical permittivities. That leaves a lone hole at its nearest interface, with the thick layer on each side going on for ever, and with any layer of under 8.5 Å between them as it is. No layer has free carriers. The defect has the lowest form that a search found near its site, from starts that were built by rule or proposed by learned potentials. It's named as it was built, and its bonds show what it became. Only a few of the added and near atoms have a hole. Most near ones were picked for a bond to an added atom or for the largest change of their potential in our DFT code, so they aren't typical. Each charge has the spin that a search for lower electronic states found in our DFT code, and keeps it with the hole. Of the charges that stayed at the defect, those given are up to three that HSE06 has lowest as the Fermi level crosses the gap of Si, with the one at its top, and the neutral one of a bare O vacancy. None under −4 was tried, and those over +4 only for some impurities and added protons. The defect's own images are removed by that model too, with static permittivities, and its cell is lined up with the clean stack at the far atoms. The PAW files are H, Hf_sv_GW, O, Si_GW and Zr_sv. VASP's warning from BRMIX comes once, as a charged cell's run starts from neutral atoms' densities, and is harmless there. Where mixing didn't settle, a run went on by direct minimisation, and any error from FEXCP is that first try's.", "known_errors": "Against measurements, this study's HSE06 values (r²SCAN's at metals) were off on average by 0.32 eV (28.4%) in 55 shifts of atoms at interfaces or defects (with the right sign in 50 of the 51 of 0.3 eV or more), 0.33 eV (12.1%) in 16 shifts between layers (with the right sign in 16 of the 16 of 0.3 eV or more) and 0.42 eV (42% of a typical shift of 1 eV) in 38 lines counted from another element's or from a metal's Fermi level. Our marks are 25% with nine right signs in ten for each of the first two groups, and 0.5 eV for the third. By those, the first misses. Without GeO₂'s values, whose miss led us to change Ge's PAW file, the first group was 0.29 eV (26.6%) off, and the first misses. 49 more measured values have no calculated one. A measured peak's assignment to a bonding is itself often inferred, and some were measured on another shell, as Ga's and Ge's 3d. Of the shifts in the first two groups, O's 12 were 0.50 eV (32.1%) off; Si's 36 were 0.20 eV (10.8%) off. As a test of the frozen core, HSE06's shifts between gas molecules were set against all-electron ΔSCF in PySCF: O 1s was, on average over 15 shifts, 0.02 eV (1%) off; Hf 4f was, on average over 3 shifts, 0.29 eV (21%) too large; Si 2p was, on average over 5 shifts, 0.26 eV (12%) too large. In r²SCAN, a cell of twice the area moved six shifts in three clean stacks by up to 0.04 eV (4% of a shift of 1 eV), and a 4 × 4 mesh of k-points by up to 0.01. A shift between two layers includes this model's interface dipole. Its error can only be judged from the band offsets, which have the functional's own error too. In our DFT code's HSE06 its barrier for holes from Si into amorphous SiO₂, as a mean over its interfaces, is 0.60 eV (13%) under the median of 4 laboratories' measurements. Over this study's defects the size checks average 0.02, 0.03 and 0.07 eV at charges 0, ±1 and ±2 (about 9, 3 and 6% of the initial-state changes), though far-reaching forms have none. At ±3 and ±4, where few have one, the correction for the defect's images averages 0.4 eV (25%). No higher charge has one, so those are the least sure. ", "notes": ["A hole and its periodic images can pull an empty level under the filled ones, and the lowest state then has electrons in that level, which sudden photoemission need not put there. Where that happened or was likely, or the run didn't settle, the value is instead that of the state which direct minimisation reaches from the ground state's orbitals, with no empty bands, of which VASP warns. That is so in HSE06, r²SCAN and PBEsol for Hf150 in the clean stack, Hf141 in the clean stack, Hf122 in the clean stack, O270 in the clean stack, Hf266 in the clean stack, Hf266 in charge +1 and Hf266 in charge −1, and in r²SCAN and PBEsol for O196 in the clean stack and O142 in the clean stack, and in PBEsol for O157 in charge +1."], "conventions": "A shift is positive where the binding energy is higher, and counts from a layer's mean line in the clean stack: O 1s from that of the amorphous SiO₂ between interfaces 1 and 2, Hf 4f from that of the amorphous Hf₀.₅Zr₀.₅O₂ and Si 2p from that of the Si. A mean line is that of the layer's regular inner atoms, with their mean initial state and the mean screening of up to three of them. A shift's initial-state part is that of the core's Kohn–Sham level in the ground state, and its final-state part is the rest, which comes from how the hole is screened. Each binding energy is calculated as a difference from the same line in a gas, and put on an absolute scale by the measured O 1s at 539.9 eV in H₂O (as given in Huang, J. Chem. Theory Comput., 20, 7990, 2024) and Si 2p at 107.3 eV in SiH₄ (as given in Ozaki, arXiv:1607.05544, 2016). A shift uses no measured value. The valence edge of Si is its bulk's, at the layer's middle in the clean stack, in each functional's own bands, and a crystal's includes spin–orbit coupling. Its distance from this cell's last filled level is our DFT code's, with r²SCAN's for PBEsol. A measurement from the Fermi level is higher by that level's height over the edge. An IAO charge is an atom's charge in our DFT code's intrinsic atomic orbitals, in HSE06, without the hole. Atoms keep their numbers in the clean stack. A depth counts from the plane that divides two layers, which an interface's own atoms can lie on either side of. Interface 1 is the upper (001) face of Si under SiO₂. Interface 2 is the first interface of SiO₂ with Hf₀.₅Zr₀.₅O₂. Interface 3 is the second interface of SiO₂ with Hf₀.₅Zr₀.₅O₂. Interface 4 is the lower (001) face of Si under SiO₂. Added atoms follow the last. A change is an atom's binding energy with the defect, less its own in the clean stack. Places in Å count from the defect's centre, with z across the layers. A size check is what a cell of twice the area, relaxed again, would add to a line's initial-state part, going by the potential at that atom in our DFT code's HSE06. The values don't include it.", "mean_lines_of_the_clean_stack": [{"line": "Si 2p", "layer": "Si", "inner_atoms": 64, "of_which_a_hole_counts_in_the_mean": 1, "shift_eV": "the zero", "Si 2p binding energy from the valence edge of Si, eV": {"HSE06": 99.13, "r²SCAN": 99.28, "PBEsol": 99.59}, "standard_deviation_of_their_initial_state_shifts_in_PBEsol_eV": 0.07, "slope_of_the_layer's_initial_state_shifts_along_z_in_PBEsol_eV_per_nm": 0.03, "part of the line that is screening by the other layers, in the continuum model, eV": 0.02}, {"line": "Si 2p", "layer": "amorphous SiO₂ between interfaces 1 and 2", "inner_atoms": 9, "of_which_a_hole_counts_in_the_mean": 3, "shift_eV": {"HSE06": 3.72, "r²SCAN": 3.81, "PBEsol": 3.43}, "Si 2p binding energy from the valence edge of Si, eV": {"HSE06": 102.85, "r²SCAN": 103.09, "PBEsol": 103.02}, "standard_deviation_of_their_initial_state_shifts_in_PBEsol_eV": 0.22, "slope_of_the_layer's_initial_state_shifts_along_z_in_PBEsol_eV_per_nm": -0.39, "part of the line that is screening by the other layers, in the continuum model, eV": -0.54}, {"line": "O 1s", "layer": "amorphous SiO₂ between interfaces 1 and 2", "inner_atoms": 14, "of_which_a_hole_counts_in_the_mean": 3, "shift_eV": "the zero", "O 1s binding energy from the valence edge of Si, eV": {"HSE06": 531.98, "r²SCAN": 532.29, "PBEsol": 532.45}, "standard_deviation_of_their_initial_state_shifts_in_PBEsol_eV": 0.16, "slope_of_the_layer's_initial_state_shifts_along_z_in_PBEsol_eV_per_nm": -0.39, "part of the line that is screening by the other layers, in the continuum model, eV": -0.53}, {"line": "Hf 4f", "layer": "amorphous Hf₀.₅Zr₀.₅O₂", "inner_atoms": 7, "of_which_a_hole_counts_in_the_mean": 3, "shift_eV": "the zero", "Hf 4f binding energy from the valence edge of Si, less that of gaseous HfF₄ from the vacuum, eV": {"HSE06": -8.46, "r²SCAN": -8.16, "PBEsol": -8.05}, "standard_deviation_of_their_initial_state_shifts_in_PBEsol_eV": 0.22, "slope_of_the_layer's_initial_state_shifts_along_z_in_PBEsol_eV_per_nm": 0.14, "part of the line that is screening by the other layers, in the continuum model, eV": 0.01}, {"line": "O 1s", "layer": "amorphous Hf₀.₅Zr₀.₅O₂", "inner_atoms": 27, "of_which_a_hole_counts_in_the_mean": 3, "shift_eV": {"HSE06": -1.46, "r²SCAN": -1.52, "PBEsol": -1.44}, "O 1s binding energy from the valence edge of Si, eV": {"HSE06": 530.52, "r²SCAN": 530.77, "PBEsol": 531.01}, "standard_deviation_of_their_initial_state_shifts_in_PBEsol_eV": 0.22, "slope_of_the_layer's_initial_state_shifts_along_z_in_PBEsol_eV_per_nm": 0.14, "part of the line that is screening by the other layers, in the continuum model, eV": 0.01}, {"line": "Si 2p", "layer": "amorphous SiO₂ between interfaces 3 and 4", "inner_atoms": 8, "of_which_a_hole_counts_in_the_mean": 3, "shift_eV": {"HSE06": 3.92, "r²SCAN": 4.01, "PBEsol": 3.6}, "Si 2p binding energy from the valence edge of Si, eV": {"HSE06": 103.05, "r²SCAN": 103.29, "PBEsol": 103.19}, "standard_deviation_of_their_initial_state_shifts_in_PBEsol_eV": 0.53, "slope_of_the_layer's_initial_state_shifts_along_z_in_PBEsol_eV_per_nm": -0.11, "part of the line that is screening by the other layers, in the continuum model, eV": -0.56}, {"line": "O 1s", "layer": "amorphous SiO₂ between interfaces 3 and 4", "inner_atoms": 16, "of_which_a_hole_counts_in_the_mean": 3, "shift_eV": {"HSE06": 0.0, "r²SCAN": -0.01, "PBEsol": -0.03}, "O 1s binding energy from the valence edge of Si, eV": {"HSE06": 531.97, "r²SCAN": 532.28, "PBEsol": 532.43}, "standard_deviation_of_their_initial_state_shifts_in_PBEsol_eV": 0.32, "slope_of_the_layer's_initial_state_shifts_along_z_in_PBEsol_eV_per_nm": -0.11, "part of the line that is screening by the other layers, in the continuum model, eV": -0.56}], "the_same_atoms_in_the_clean_stack": [{"atom": "O157", "place": "2.2 Å into the amorphous SiO₂ from interface 3", "bonds_angstrom": {"Si203": 1.618, "Zr278": 1.956}, "bond_angles_degrees": [131], "iao_charge": -0.84, "O 1s shift, eV": {"HSE06": -1.5, "r²SCAN": -1.5, "PBEsol": -1.45}, "parts_of_PBEsol's_shift_eV": {"initial_state": -0.68, "final_state": -0.77}}, {"atom": "Hf266", "place": "0.8 Å into the amorphous SiO₂ from interface 3", "bonds_angstrom": {"O184": 1.951, "O155": 1.995, "O187": 2.083, "O145": 2.106, "O219": 2.155, "O192": 2.485}, "iao_charge": 1.65, "Hf 4f shift, eV": {"HSE06": 0.59, "r²SCAN": 0.57, "PBEsol": 0.56}, "parts_of_PBEsol's_shift_eV": {"initial_state": 0.3, "final_state": 0.26}}, {"atom": "Si203", "place": "2.5 Å into the amorphous SiO₂ from interface 4", "bonds_angstrom": {"O157": 1.618, "O180": 1.619, "O113": 1.625, "O155": 1.635}, "iao_charge": 1.78, "Si 2p shift, eV": {"HSE06": 2.79, "r²SCAN": 2.9, "PBEsol": 2.55}, "parts_of_PBEsol's_shift_eV": {"initial_state": 0.78, "final_state": 1.77}}], "with_the_defect": [{"charge": "+1", "net_spin_moment_mu_B": 0, "Fermi levels at which our DFT code's HSE06 has it lowest of the charges that stayed at the defect, in eV over the valence edge of Si where that layer comes nearest, in a gap of 1.13 eV": [0.0, 0.73], "place": "2.8 Å into the amorphous SiO₂ from interface 3", "new_bonds_angstrom": {"O157–H290": 0.98}, "atoms_with_a_hole": [{"atom": "O157", "which": "bonded to the added H", "place": "2.3 Å into the amorphous SiO₂ from interface 3", "bonds_angstrom": {"H290": 0.975, "Si203": 1.697, "Zr278": 2.217}, "bond_angles_degrees": [114, 118, 124], "iao_charge": -0.8, "O 1s shift, eV": {"HSE06": 1.52, "r²SCAN": 1.44, "PBEsol": 1.29}, "parts_of_PBEsol's_shift_eV": {"initial_state": 1.34, "final_state": -0.05}, "change_eV": {"HSE06": 3.03, "r²SCAN": 2.94, "PBEsol": 2.74}, "parts_of_PBEsol's_change_eV": {"initial_state": 2.02, "final_state": 0.72}, "size_check_eV": 0.03}, {"atom": "Hf266", "which": "4.3 Å from the defect's centre", "place": "0.7 Å into the amorphous SiO₂ from interface 3", "bonds_angstrom": {"O184": 1.965, "O155": 2.02, "O187": 2.071, "O145": 2.116, "O219": 2.117, "O192": 2.414}, "iao_charge": 1.67, "Hf 4f shift, eV": {"HSE06": 0.98, "r²SCAN": 0.93, "PBEsol": 0.87}, "parts_of_PBEsol's_shift_eV": {"initial_state": 0.63, "final_state": 0.24}, "change_eV": {"HSE06": 0.38, "r²SCAN": 0.36, "PBEsol": 0.31}, "parts_of_PBEsol's_change_eV": {"initial_state": 0.33, "final_state": -0.02}, "size_check_eV": 0.04}, {"atom": "Si203", "which": "2.3 Å from the defect's centre", "place": "2.4 Å into the amorphous SiO₂ from interface 4", "bonds_angstrom": {"O180": 1.598, "O113": 1.607, "O155": 1.609, "O157": 1.697}, "iao_charge": 1.8, "Si 2p shift, eV": {"HSE06": 3.79, "r²SCAN": 3.85, "PBEsol": 3.41}, "parts_of_PBEsol's_shift_eV": {"initial_state": 1.59, "final_state": 1.82}, "change_eV": {"HSE06": 1.0, "r²SCAN": 0.95, "PBEsol": 0.86}, "parts_of_PBEsol's_change_eV": {"initial_state": 0.81, "final_state": 0.05}, "size_check_eV": 0.02}], "near_atoms_angstrom": {"H290": [0.0, 0.0, 0.0], "O157": [-0.35, 0.79, -0.44], "O194": [0.55, -1.71, 0.37], "Si203": [-0.4, 2.17, 0.55], "O113": [-0.01, 1.54, 1.97], "Si243": [-0.93, -2.47, 0.51], "O276": [-2.25, -1.52, 0.15], "Si228": [2.23, -1.58, 0.44], "Zr278": [-0.34, 0.84, -2.66], "O209": [2.54, -1.05, -1.09], "O112": [2.55, -0.58, 1.68], "O235": [0.62, -1.0, -2.88], "O145": [1.85, 1.56, -2.0], "O180": [-1.93, 2.59, 0.7], "O155": [0.57, 3.25, -0.14], "Si181": [1.96, -1.77, -2.43], "O186": [-2.48, 1.41, -2.33], "Hf266": [1.24, 3.59, -2.02]}, "PBEsol's initial-state changes of the near atoms' lines, with no hole, eV": {"O157 1s": 2.02, "O194 1s": 0.77, "Si203 2p": 0.81, "O113 1s": 0.52, "Si243 2p": 0.32, "O276 1s": 0.36, "Si228 2p": 0.45, "Zr278 3d": 0.56, "O209 1s": 0.29, "O112 1s": 0.28, "O235 1s": 0.26, "O145 1s": 0.34, "O180 1s": 0.5, "O155 1s": 0.45, "Si181 2p": 0.2, "O186 1s": 0.33}}, {"charge": "−1", "net_spin_moment_mu_B": 0, "Fermi levels at which our DFT code's HSE06 has it lowest of the charges that stayed at the defect, in eV over the valence edge of Si where that layer comes nearest, in a gap of 1.13 eV": [0.73, 1.13], "place": "1.8 Å into the amorphous SiO₂ from interface 3", "new_bonds_angstrom": {"Hf266–H290": 1.86}, "atoms_with_a_hole": [{"atom": "O157", "which": "5.1 Å from the defect's centre", "place": "2.2 Å into the amorphous SiO₂ from interface 3", "bonds_angstrom": {"Si203": 1.614, "Zr278": 1.973}, "bond_angles_degrees": [125], "iao_charge": -0.86, "O 1s shift, eV": {"HSE06": -1.86, "r²SCAN": -1.84, "PBEsol": -1.76}, "parts_of_PBEsol's_shift_eV": {"initial_state": -1.04, "final_state": -0.72}, "change_eV": {"HSE06": -0.36, "r²SCAN": -0.34, "PBEsol": -0.31}, "parts_of_PBEsol's_change_eV": {"initial_state": -0.36, "final_state": 0.05}, "size_check_eV": 0.01}, {"atom": "Hf266", "which": "bonded to the added H", "place": "0.9 Å into the amorphous SiO₂ from interface 3", "bonds_angstrom": {"H290": 1.864, "O155": 2.003, "O184": 2.151, "O145": 2.158, "O187": 2.175, "O219": 2.226, "O192": 2.517}, "iao_charge": 1.51, "Hf 4f shift, eV": {"HSE06": -0.58, "r²SCAN": -0.52, "PBEsol": -0.46}, "parts_of_PBEsol's_shift_eV": {"initial_state": -0.65, "final_state": 0.19}, "change_eV": {"HSE06": -1.17, "r²SCAN": -1.09, "PBEsol": -1.02}, "parts_of_PBEsol's_change_eV": {"initial_state": -0.95, "final_state": -0.07}, "size_check_eV": -0.02}, {"atom": "Si203", "which": "4.3 Å from the defect's centre", "place": "2.5 Å into the amorphous SiO₂ from interface 4", "bonds_angstrom": {"O155": 1.614, "O157": 1.614, "O180": 1.626, "O113": 1.639}, "iao_charge": 1.77, "Si 2p shift, eV": {"HSE06": 2.35, "r²SCAN": 2.49, "PBEsol": 2.18}, "parts_of_PBEsol's_shift_eV": {"initial_state": 0.37, "final_state": 1.81}, "change_eV": {"HSE06": -0.44, "r²SCAN": -0.41, "PBEsol": -0.37}, "parts_of_PBEsol's_change_eV": {"initial_state": -0.41, "final_state": 0.04}, "size_check_eV": 0.02}], "near_atoms_angstrom": {"H290": [0.0, 0.0, 0.0], "Hf266": [-0.92, -1.37, -0.86], "O187": [-2.12, 0.36, -1.42], "O192": [1.51, -1.91, -1.24], "O155": [-1.76, -1.9, 0.88], "O267": [-0.93, 2.51, -1.17], "O134": [2.46, 0.49, -1.73], "O219": [-0.63, -0.95, -3.03], "H114": [0.69, 0.07, 3.16], "Si224": [-2.45, 1.89, -1.04], "O152": [1.1, 2.97, 1.57], "O199": [3.17, 1.48, 0.56], "Si166": [2.68, -1.07, -2.06], "O145": [-0.35, -3.45, -0.96], "Si198": [1.29, -3.51, -0.87], "Hf126": [-1.49, 0.89, -3.45], "Si211": [3.33, 1.67, -1.06], "Si203": [-2.72, -3.06, 1.47], "O157": [-2.71, -4.31, 0.45]}, "PBEsol's initial-state changes of the near atoms' lines, with no hole, eV": {"Hf266 4f": -0.95, "O187 1s": -0.69, "O192 1s": -0.55, "O155 1s": -0.66, "O267 1s": -0.23, "O134 1s": -0.39, "O219 1s": -0.32, "Si224 2p": -0.36, "O152 1s": -0.25, "O199 1s": -0.26, "Si166 2p": -0.4, "O145 1s": -0.42, "Si198 2p": -0.4, "Hf126 4f": -0.2, "Si211 2p": -0.25}}], "agreement_of_the_functionals_on_the_changes": {"margin": 0.1, "all methods": {"on_each_atom's_sign": {"agree": 6, "disagree": 0}, "on_each_pair's_order": {"agree": 14, "disagree": 0, "too_close_to_tell": 1}}, "r²SCAN against HSE06": {"on_each_atom's_sign": {"agree": 6, "disagree": 0}, "on_each_pair's_order": {"agree": 14, "disagree": 0, "too_close_to_tell": 1}, "mean_difference": -0.005, "mean_absolute_difference_as_percent_of_the_mean_size": 4.5, "mean_absolute_difference_in_changes_between_atoms_as_percent_of_their_mean_size": 4.3}, "PBEsol against HSE06": {"on_each_atom's_sign": {"agree": 6, "disagree": 0}, "on_each_pair's_order": {"agree": 14, "disagree": 0, "too_close_to_tell": 1}, "mean_difference": -0.0383, "mean_absolute_difference_as_percent_of_the_mean_size": 12.1, "mean_absolute_difference_in_changes_between_atoms_as_percent_of_their_mean_size": 11.3}}, "median minutes for one hole on 32 CPUs, with each functional starting from the last one's orbitals": {"PBEsol": 6.3, "r²SCAN": 8.2, "HSE06": 60.5}, "run_times": ["single points of the ground state in VASP, in PBEsol, then r²SCAN, then HSE06, 3 runs (289 to 290 atoms): 4,451 to 6,890 s each on 32 vCPUs (AMD EPYC, Intel Xeon).", "single points with a core hole in VASP, in PBEsol, then r²SCAN, then HSE06, 22 runs (289 to 290 atoms): 3,311 to 9,223 s each on 32 vCPUs (AMD EPYC, Intel Xeon).", "single points with a core hole and no empty bands in VASP, from PBEsol's ground state, in PBEsol, then r²SCAN, then HSE06, 7 runs (289 to 290 atoms): 13,271 to 20,915 s each on 32 vCPUs (AMD EPYC, Intel Xeon).", "single points with a core hole and no empty bands in VASP, from PBEsol's ground state, in PBEsol, then r²SCAN, 2 runs (289 atoms): 1,214 to 1,228 s each on 32 vCPUs (AMD EPYC).", "single points with a core hole and no empty bands in VASP, from PBEsol's ground state, in PBEsol (290 atoms): 596 s on 32 vCPUs (Intel Xeon)."]}